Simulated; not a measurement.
{"formula": "NbOF3", "space_group": "Aem2", "property": "relaxed structure and formation energy", "method": {"name": "r²SCAN+rVV10", "program": "dft", "known_error": "On layered crystals in our tests, it missed measured formation enthalpies by 0.08 eV per atom and volumes by 1.9% on average; but in 131 F-rich crystals, r²SCAN+rVV10, mostly without a U, made every volume smaller than the measured one, by 6% on average. Its competing phases and elements may have used any of our builds. Put on one zero, their energies agreed within 0.13 meV per atom in nine of ten, but about one magnetic run in fifty ended in another state."}, "notes": ["The hull is built from a list of measured and predicted phases of these elements, in the same method. Most of those were relaxed by a learned potential and then loosely by DFT, which in a few left the potential's cell as it was.", "In our tests the cohesive energies of 22 transition metals missed by 0.4 eV per atom on average, and a compound carries its elements' errors in proportion.", "A label such as F1 counts that element's sites, in the structure's order.", "The formation energy is relative to bcc Nb, O₂ molecules and F₂ molecules.", "In a wide-gap oxide of Ti, V, Nb, Ta, Mo or W, the gap in r²SCAN+rVV10 is typically 0 to 15% below the measured edge of absorption, by our tests."], "structure": {"cell": {"a": 5.626, "b": 8.094, "c": 5.595}, "sites": [["Nb", "4c", 0.224, 0.25, 0], ["O", "4c", 0.001, 0.25, 0.2351], ["F", "4c", 0.497, 0.25, 0.7219], ["F", "8d", 0.264, 0.0215, 0.965]], "relaxed_in": "r²SCAN+rVV10", "before_relaxation": {"source": "a calculated one from the Alexandria database", "space_group": "Aem2", "cell": {"a": 5.768, "b": 9.12, "c": 5.692}, "sites": [["Nb", "4c", 0.2238, 0.25, 0], ["O", "4c", 0.0079, 0.25, 0.2389], ["F", "4c", 0.4979, 0.25, 0.7158], ["F", "8d", 0.2654, 0.0452, 0.9544]]}}, "values": {"formation_energy_eV_per_atom": -3.28, "energy_above_hull_meV_per_atom": 9, "cohesive_energy_eV_per_atom": 5.74, "band_gap_eV": 3.36, "gap_is_direct": false, "least_direct_gap_eV": 3.39, "density_g_per_cm3": 4.32, "volume_Å3_per_atom": 12.74, "magnetic_order": "none", "dimensions_of_bonding": 2, "is_polar": true, "nearest_neighbours_Å": {"Nb–O": 1.82, "Nb–F": 1.87}, "neighbours": {"Nb": "2 O at 1.82 and 1.95 Å and 4 F (2 at 1.87, 1 at 2.00 and 1 at 2.19 Å) [NbO₂F₄ octahedron, uneven bonds, angles 81 to 99°]", "O": "2 Nb at 1.82 and 1.95 Å (177° apart)", "F1": "2 Nb at 2.00 and 2.19 Å (173° apart)", "F2": "1 Nb at 1.87 Å"}, "shortest_distances_of_other_pairs_Å": {"Nb–Nb": 3.77}, "lowest_mixture_of_other_formulas": [{"formula": "NbF5", "space_group": "C2/m", "share_of_atoms": 0.6, "formation_energy_eV_per_atom": -3.36, "structure_is_from": "the Materials Project"}, {"formula": "NbO2F", "space_group": "P3_121", "share_of_atoms": 0.4, "formation_energy_eV_per_atom": -3.109, "structure_is_from": "our own calculations"}], "energy_above_that_mixture_meV_per_atom": -21}, "notes_on_the_results": {"notes": ["DFT reaches this structure both by itself and after a learned potential has taken the relaxation's first steps. No distortion of lower symmetry was looked for, except any that an order of spins or orbitals brings, so the crystal may be unstable against one.", "Through its 2 O and 4 F, Nb shares corners with 4 Nb (Nb–O/F–Nb 173 to 177°).", "The strongest bonds, judged by their lengths, form layers, and the shortest contact between those is F–F at 2.68 Å.", "The crystal lies 9 meV per atom above another structure of this formula, one from our own calculations in space group Cmcm. That structure has a formation energy of −3.289 eV per atom and 12.8 Å³ per atom, and is listed with 10 atoms in its primitive cell. On its own mesh of k-points, that structure's gap is 3.0 eV in r²SCAN+rVV10.", "No moments survive from a start with parallel spins.", "The band gap is indirect, from the zone-boundary point k = (0, 1, 0) to Γ. The least direct gap lies at Γ. Here k is in the reciprocal axes of the conventional cell."]}, "run_times": {"relaxation_and_ground_state": ["The learned potential PET-MAD, first guess at the structure, which DFT may not use (10 atoms): 34 s on 4 vCPUs (AMD EPYC).", "r²SCAN+rVV10 single point, 2 runs (10 atoms, spin-polarised): 10 s (72 k-points) and 11 s (60 k-points) on 4 vCPUs (AMD EPYC).", "r²SCAN+rVV10 relaxation, 3 runs (10 atoms): from 14 s (48 k-points, 7 steps) to 17 s (72 k-points, 9 steps) on 4 vCPUs (AMD EPYC), summing to 47 s.", "r²SCAN+rVV10 relaxation (10 atoms, 300 k-points, 2 steps): 9 s on 16 vCPUs (AMD EPYC).", "r²SCAN+rVV10 single point with band energies, 2 runs (10 atoms, 72 k-points): 7 s (bands at 8 k-points) and 14 s (bands at 95 k-points) on 4 vCPUs (AMD EPYC).", "Together these used 11 vCPU-minutes."]}}